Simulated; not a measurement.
{"formula": "PdTeI2", "space_group": "P-1", "property": "refractive index and optical absorption", "method": {"name": "r²SCAN+rVV10 by independent particles, moved to HSE06's gap, without excitons, local fields, phonons or spin–orbit coupling", "program": "dft", "known_error": "In our tests on 54 crystals with direct gaps over 1.2 eV, it missed the refractive index measured below the gap by 3% on average, while Abbe numbers were about a quarter too high, and absorption near the edge was often only half the measured."}, "notes": ["Local fields would lower the index and the absorption most for light polarised perpendicular to its layers. In our tests on four layered semiconductors, that index less the one within the layers was 0.2 to 0.6 too high, so a large birefringence may be half the real one, and a small one many times too small or of the wrong sign. If p, d or f levels of Te and I form a band edge, spin–orbit coupling mixes them, which can brighten a weak or forbidden transition, though not one that parity forbids, and can shrink the spread between polarisations.", "The onsets share the error of HSE06's gap. In our tests on nine compounds of Pd, Pt or Ir without moments, none an oxide, fluoride or chloride, HSE06 missed the measured gap by 0.3 eV on average, either way.", "Coordinates of k are in the reciprocal axes of the conventional cell."], "caution": "The crystal's structure or ground state is in some doubt; see the notes after the results.", "structure": {"cell": {"a": 4.151, "b": 7.009, "c": 9.319, "alpha": 68, "beta": 84.76, "gamma": 86.71}, "sites": [["Pd", "2i", 0.2443, 0.2552, 0.4865], ["Te", "2i", 0.309, 0.9912, 0.3498], ["I", "2i", 0.1869, 0.4607, 0.6883], ["I", "2i", 0.2764, 0.7934, 0.9214]], "relaxed_in": "r²SCAN+rVV10", "starting_structure": "a calculated one from the Materials Project"}, "values": {"refractive_index_at_long_wavelengths": 3.95, "electronic_permittivity": 15.6, "refractive_index_at_589_nm": 4.27, "refractive_index_at_589_nm_by_polarisation": {"at 24° from a": 3.66, "at 27° from b": 4.32, "at 10° from c": 4.98}, "birefringence_at_long_wavelengths": 1.024, "birefringence_at_589_nm": 1.318, "abbe_number": null, "onset_of_direct_absorption_at_1_per_μm_eV": 1.21, "onset_above_band_gap_eV": 0.65, "onset_of_direct_absorption_at_10_per_μm_eV": 1.34, "direct_absorption_at_589_nm_per_μm": 55, "efficiency_of_an_ideal_solar_cell_0.5_μm_thick_by_direct_absorption_percent": 10.6}, "ground_state": {"method": "r²SCAN+rVV10", "program": "dft", "energy_above_hull_meV_per_atom": 6, "magnetic_order": "none"}, "notes_on_the_results": {"notes": ["Every transition is moved up by 0.38 eV, which makes the least direct gap 1.13 eV, as in HSE06. The band gap in HSE06 is 0.56 eV, and without phonons nothing is absorbed between the two.", "The transition across r²SCAN+rVV10's least direct gap, at a point near k = (−0.43, 0.02, 0.1), is weak: its Kane energy 2|p|²/m is 0.21 eV, as a mean over polarisations. The first transition at that point whose mean Kane energy is 1 eV or more lies 0.73 eV higher.", "Some polarisation reaches 1 per μm at 1.16 eV, and at 1.31 eV all of them do, a spread of 0.15 eV. The first polarisation lies at 8° from b and the last at 27° from c, 83° apart.", "Up to 8 eV, the mean ε₂, smoothed, has peaks of 23 at 2.6 eV and 5.6 at 6.9 eV.", "Light of 589 nm lies above the direct gap, so the index there is the real part of a complex one, which we haven't tested and which can change fast with the wavelength. The mean index doesn't rise from 656 nm to 486, where it is 4.66 and 3.70, so it has no Abbe number.", "Sunlight (AM1.5G) offers 64.3 mA/cm² above the band gap of 0.56 eV, of which a film 500 nm thick on a mirror, with no reflection at its front, absorbs 40.6 by direct transitions. With only the radiative loss of a perfect absorber with that gap, a film's efficiency would be 10.6%. With so indirect a gap a real film also absorbs with a phonon's help, as silicon does, and could be far more efficient.", "Spin–orbit coupling, which is left out, narrows the band gap by 0.07 eV, but hardly changes the least direct one.", "The remaining notes are on the crystal's structure and ground state.", "In r²SCAN+rVV10, a gap as narrow as this crystal's is often half the real one, or less."]}, "run_times": {"this_property": ["HSE06 single point with band energies (8 atoms, 72 k-points, bands at 10 k-points): 53 s on 16 vCPUs (AMD EPYC).", "HSE06 single point (8 atoms, 72 k-points): 2.9 min on 16 vCPUs (AMD EPYC).", "r²SCAN+rVV10 single point with independent-particle optics, 2 runs (8 atoms, 150 k-points): 19 s (1 k-point for the optics, 24 empty bands) and 5.3 min (54 empty bands) on 16 vCPUs (AMD EPYC).", "Together these used 2.5 vCPU-hours."]}}